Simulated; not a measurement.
{"formula": "SrPuO4", "space_group": "C2/m", "property": "refractive index and optical absorption", "method": {"name": "r²SCAN by independent particles, moved to HSE06's gap, without excitons, local fields, phonons or spin–orbit coupling", "program": "dft", "known_error": "We have no test on magnets, and in our tests on 54 other crystals with direct gaps over 1.2 eV, it missed the refractive index measured below the gap by 3% on average."}, "notes": ["Spin–orbit coupling, which is left out, splits a partly filled f shell, and may change the gap and this spectrum markedly.", "The onsets share the error of HSE06's gap. We have no test on such magnets, and in our tests on four magnetic dioxides of actinides HSE06 missed the measured gap by 0.3 eV on average.", "Coordinates of k are in the reciprocal axes of the conventional cell.", "The remaining notes are on the crystal's structure and ground state.", "A partly filled 5f shell has several states in r²SCAN, and a calculation can end in one that is up to 0.1 eV per atom above the lowest, with another gap and another ranking of the magnetic orders. An order of the 5f electrons can distort a crystal far more here than it really does: in our tests it strained a cubic one by 3.5%.", "r²SCAN puts the filled 5f levels of plutonium too high and the empty ones too low, so the real gap may be much wider than r²SCAN's, as it was by 1.5 to 2 eV in our tests of three dioxides.", "r²SCAN can choose the wrong magnetic order, or give one to a crystal that really has none."], "caution": "The crystal's structure or ground state is in some doubt; see the notes after the results.", "values": {"refractive_index_at_long_wavelengths": 2.53, "electronic_permittivity": 6.38, "refractive_index_at_589_nm": 3.05, "refractive_index_at_589_nm_by_polarisation": {"perpendicular to the ab plane": 2.53, "along a": 2.87, "along b": 3.65}, "birefringence_at_long_wavelengths": 0.385, "birefringence_at_589_nm": 1.123, "abbe_number": null, "onset_of_direct_absorption_at_1_per_μm_eV": 2.18, "onset_above_band_gap_eV": 0.8, "onset_of_direct_absorption_at_10_per_μm_eV": 2.31, "direct_absorption_at_589_nm_per_μm": 0.65, "efficiency_of_an_ideal_solar_cell_0.5_μm_thick_by_direct_absorption_percent": 13.5}, "structure": {"cell": {"a": 7.053, "b": 3.824, "c": 6.489, "beta": 111.03}, "sites": [["Sr", "2a", 0, 0, 0], ["Pu", "2d", 0, 0.5, 0.5], ["O", "4i", 0.1384, 0, 0.4263], ["O", "4i", 0.3852, 0, 0.1794]], "relaxed_in": "r²SCAN", "starting_structure": "a calculated one from the Materials Project"}, "ground_state": {"method": "r²SCAN", "program": "dft", "energy_above_hull_meV_per_atom": 68, "magnetic_order": "ferromagnetic", "kind_of_order_is_decided_in_this_method": false}, "notes_on_the_results": {"notes": ["Every transition is moved up by 1.23 eV, which makes the least direct gap 1.76 eV, as in HSE06. The band gap in HSE06 is 1.38 eV, and without phonons nothing is absorbed between the two.", "The transition across r²SCAN's least direct gap, at a point near k = (0.05, 0, −0.29), is forbidden or nearly so: its Kane energy 2|p|²/m is under 0.01 eV. No transition at that point up to 3.0 eV higher has a mean Kane energy of 1 eV.", "Direct absorption that is under 1 per μm, but can still matter in a thick piece, begins at the least direct gap of 1.76 eV.", "Some polarisation reaches 1 per μm at 2.08 eV, and at 2.34 eV all of them do, a spread of 0.26 eV. The first polarisation lies along b and the last at 4° from c, 90° apart.", "Up to 9 eV, the mean ε₂, smoothed, has 6 peaks, of which the lowest in energy and the most prominent are 6.0 at 2.4 eV, 6.1 at 3.6 eV, 5.6 at 4.3 eV and 3.7 at 7.2 eV.", "Light of 589 nm lies above the direct gap, so the index there is the real part of a complex one, which we haven't tested and which can change fast with the wavelength. The mean index doesn't rise from 656 nm to 486, where it is 2.85 and 2.28, so it has no Abbe number.", "Sunlight (AM1.5G) offers 33.5 mA/cm² above the band gap of 1.38 eV, of which a film 500 nm thick on a mirror, with no reflection at its front, absorbs 13.8 by direct transitions. With only the radiative loss of a perfect absorber with that gap, a film's efficiency would be 13.5%. With so indirect a gap a real film also absorbs with a phonon's help, as silicon does, and could be far more efficient. That is as uncertain as the absorption near the edge.", "The shift exceeds the gap that it corrects, so the strength of the absorption near the edge is uncertain. Where that absorption is strong, the index is uncertain too, even at long wavelengths. In a magnet one shift for all transitions is crude, and those within an ion's own shell, which colour many such crystals, are missing. With Pu, spin–orbit coupling could lower the edge by anything from almost nothing to about 1.2 eV, depending on which states form it. If p, d or f levels of Pu form a band edge, spin–orbit coupling mixes them, which can brighten a weak or forbidden transition, though not one that parity forbids, and can shrink the spread between polarisations. r²SCAN misplaces the f levels of Pu, so the transitions from or to them are unreliable.", "The remaining notes are on the crystal's structure and ground state.", "The crystal's relaxation began in space group R-3m with 6 atoms in the primitive cell, and didn't keep that symmetry.", "The crystal lies 68 meV per atom above another structure of this formula, one built by analogy with a form of BaNpO₄, in space group Pbcm.", "The ground state's moments on plutonium are the spins alone, without the orbital moments that spin–orbit coupling brings. The real moments on plutonium, and their order, may be quite different, or they may vanish.", "The magnetic order is undecided, since the lowest states are too close to rank with confidence."]}, "run_times": {"this_property": ["HSE06 single point with band energies (6 atoms, 98 k-points, bands at 6 k-points, spin-polarised): 2.8 min on 16 vCPUs (AMD EPYC).", "PBEsol+U single point, 2 runs (6 atoms, 30 k-points, spin-polarised): 5 s each on 4 vCPUs (AMD EPYC).", "PBEsol+U search for the lowest filling of the orbitals (6 atoms, 30 k-points, spin-polarised, light settings): 10 s on 4 vCPUs (AMD EPYC).", "HSE06 single point (6 atoms, 98 k-points, spin-polarised): 1.8 min on 16 vCPUs (AMD EPYC).", "r²SCAN single point with independent-particle optics, 2 runs (6 atoms, 500 k-points, spin-polarised): 58 s (1 k-point for the optics, 26 empty bands) and 7.7 min (36 empty bands) on 4 vCPUs (AMD EPYC).", "Together these used 1.8 vCPU-hours."]}}